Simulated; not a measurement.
{"material": "amorphous Sr₅₀Zr₅₀ oxide", "nominal_atomic_percent": {"O": 60.0, "Sr": 20.0, "Zr": 20.0}, "how_its_cells_were_made": "The learned potential PET-MAD-S 1.6 cooled 6 melts of about 100 atoms (starting temperature 3900 to 4300 K) at 86 to 280 K/ps, with its pressure corrected to DFT's, to 45% of their starting temperature, and then to 300 K in a few ps. VASP, in r²SCAN+rVV10 without spin, then relaxed each glass's atoms and volume at 0 K. Springs kept the hot anions from pairing. So fast a quench leaves more disorder than a real glass has, and the composition may really crystallise or unmix.", "cell": "Number 5 of 6. One cell's values scatter about the glass's.", "atoms_in_the_cell": {"O": 60, "Sr": 20, "Zr": 20}, "structure": {"method": "A learned potential's quench, last relaxed in r²SCAN+rVV10 by our DFT code.", "cubic_cell_side_angstrom": 11.521, "positions_angstrom": {"O": [[7.94, 5.01, 6.43], [2.02, 4.27, 8.67], [3.85, 9.01, 0.28], [9.49, 9.67, 0.59], [6.23, 5.46, 9.15], [7.39, 8.24, 4.0], [8.24, 3.6, 9.08], [5.56, 11.46, 9.78], [9.12, 7.26, 1.7], [2.27, 0.58, 2.55], [8.04, 11.36, 7.22], [2.1, 8.37, 7.96], [0.0, 6.24, 9.15], [0.09, 2.94, 2.85], [5.4, 8.71, 7.96], [9.15, 4.68, 3.68], [7.1, 3.82, 0.37], [3.49, 0.06, 0.14], [2.38, 11.26, 8.79], [6.72, 9.31, 10.39], [5.5, 2.57, 8.74], [6.67, 6.62, 0.2], [8.67, 0.03, 9.84], [3.63, 4.08, 1.29], [1.29, 2.35, 0.46], [1.5, 8.8, 2.34], [8.77, 7.12, 10.19], [5.27, 9.57, 5.03], [9.97, 1.01, 0.97], [1.47, 5.64, 6.42], [2.99, 6.4, 10.08], [3.2, 2.01, 7.01], [2.12, 10.13, 6.05], [4.99, 4.64, 6.55], [11.5, 2.9, 6.42], [11.0, 8.71, 6.85], [1.0, 5.23, 0.43], [11.4, 1.19, 9.86], [8.11, 2.1, 3.7], [11.36, 0.01, 3.5], [5.47, 3.54, 3.82], [10.38, 7.25, 4.41], [6.3, 0.6, 0.96], [11.32, 9.82, 9.61], [9.7, 4.75, 11.31], [3.74, 7.58, 5.82], [4.51, 10.44, 2.41], [6.66, 2.55, 6.13], [4.45, 1.05, 4.59], [8.06, 8.75, 7.38], [4.55, 7.19, 2.75], [6.72, 9.38, 1.51], [3.11, 2.04, 9.91], [0.8, 11.05, 0.51], [6.83, 5.72, 3.98], [1.69, 5.57, 3.12], [10.91, 11.34, 6.9], [2.67, 3.43, 4.94], [5.18, 11.17, 7.25], [8.96, 10.63, 4.59]], "Sr": [[3.99, 4.16, 10.2], [10.89, 6.93, 11.37], [8.18, 11.39, 2.21], [5.05, 7.52, 9.97], [6.34, 7.15, 6.17], [1.25, 7.9, 5.21], [2.71, 7.0, 1.15], [9.68, 1.55, 8.16], [2.05, 0.67, 4.94], [3.71, 5.63, 4.52], [11.39, 4.85, 4.53], [7.07, 1.77, 10.52], [6.59, 0.15, 5.26], [0.1, 3.78, 10.21], [4.48, 1.65, 2.2], [10.69, 9.28, 2.8], [9.6, 6.86, 7.84], [10.14, 1.38, 4.87], [5.73, 5.15, 1.88], [9.23, 3.33, 1.67]], "Zr": [[4.59, 2.76, 5.52], [7.92, 8.24, 0.2], [7.87, 5.16, 10.59], [1.78, 3.59, 6.81], [1.8, 6.4, 8.47], [3.95, 9.36, 6.59], [10.29, 11.09, 10.83], [1.68, 4.05, 1.78], [5.56, 8.81, 3.17], [6.63, 4.03, 7.76], [0.82, 10.01, 7.89], [0.33, 1.1, 1.91], [9.4, 9.99, 6.41], [5.36, 10.51, 0.17], [2.63, 10.3, 1.58], [8.65, 6.73, 3.55], [6.75, 10.21, 8.44], [7.42, 3.87, 4.62], [1.81, 0.74, 10.55], [4.18, 0.98, 8.54]]}}, "density": {"method": "The volume that VASP's r²SCAN+rVV10 gave after the learned potential's quench.", "known_error": "It was 4% from the measured density (root mean square) in 45 oxide glasses and dense films.", "g_per_cm3": 4.93}, "thermal_conductivity": {"method": "Calculated by the harmonic theory of Allen and Feldman, in r²SCAN+rVV10 without spin, by our plane-wave PAW DFT code. That relaxed the cell's atoms again at its volume, to 0.003 eV/Å, and found its force constants by perturbation theory, at 500 eV and Γ. They were interpolated to 4×4×4 wavevectors, with the long-ranged forces of the Born charges. A mode's diffusivity sums its couplings to the others by the heat flux, and we gave that sum's delta function a Gaussian's standard deviation of 0.94 meV, which is four spacings of the lower half of the modes. The modes have Bose–Einstein statistics, and the structure is frozen at every temperature. Anharmonicity, the long free paths of sound waves, any electrons' heat and a film's interfaces are left out.", "known_error": "It usually reads low, and it failed its check on films. For about 55 bulk oxide glasses at room temperature, it gave a median 0.8 of the measured value, and 0.65 to 1.1 for eight in ten. About a quarter of those were measured as diffusivities, which we multiplied by our own heat capacities. For 19 oxide and nitride films the median was 0.8 too, but that range was 0.5 to 1.6, and it predicted the changes between one laboratory's films no better than assuming none. In–Zn and In–Ga–Zn oxides read 0.45 to 0.75, and no oxide of Hf or Zr could be checked. Other temperatures are nearly unchecked, and the cold values can be much lower still, as Si₃N₄'s was at 100 K.", "cautions": ["Some of these results are doubtful; see the notes after them."], "at_300_k_w_per_m_k": 0.771, "along_x_y_and_z_at_300_k_w_per_m_k": [0.818, 0.765, 0.729], "by_temperature_w_per_m_k": {"100 K": 0.426, "150 K": 0.567, "200 K": 0.663, "250 K": 0.727, "300 K": 0.771, "400 K": 0.823, "500 K": 0.85, "600 K": 0.866}, "notes_on_the_results": {"cautions": ["In this cell, the Bragg reflections are near or over our limit for a glass, so there may be some crystalline order."]}}, "dielectric_response": {"method": "Perturbation theory in r²SCAN+rVV10 by our DFT code, on a shifted 2×2×2 mesh, with the ions' part from the harmonic modes at Γ. One soft mode can dominate that part in a cell.", "known_error": "These weren't themselves checked against measurements. In 356 oxide cells both constants were a median 2% above those of a method in VASP, whose static constant erred by about 25% against measured oxides. That one was 1.6 to 1.8 times too high for five of nine films with much La or Zr, and only 0.4 to 0.6 of the four highest measured constants, those of Nb₂O₅, SrTa₂O₆, LaLuO₃ and a bismuth borate.", "electronic_dielectric_constant": 3.79, "static_dielectric_constant": 16.0, "mean_born_charges_e": {"O": -2.39, "Sr": 2.53, "Zr": 4.64}}, "notes_on_the_results": {"remarks": ["1 of the 6 melts showed Bragg peaks at first, and ended amorphous only when cooled again, faster."]}, "run_times": ["r²SCAN+rVV10 relaxation, perturbation theory with a field and Allen–Feldman sums in our DFT code (100 atoms): 747 s on 16 vCPUs (AMD EPYC)."]}